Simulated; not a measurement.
{"material": "amorphous B₀.₉Si₀.₁O₀.₃₄N₀.₈ on 4H-SiC", "family": "amorphous insulators on GaN and silicon carbide", "design": {"channel": "4H-SiC", "host": "B", "guest": "Si", "share": 0.1, "nitrogen": 0.7}, "what": "one periodic stack of amorphous B₀.₉Si₀.₁O₀.₃₄N₀.₈ and 4H-SiC(0001), with two interfaces", "formula": "B61C120H24N61O26Si127", "method": "Quenched from the melt with the learned potential PET-MAD, and partly relaxed in r²SCAN with the channel's inner planes held. The barriers use this stack's line-up, HSE06 edges for the channel, and dielectric-dependent PBE0 edges for the vibrating glass. The channel is two mirrored halves, whose backs are capped with hydrogen and face each other across a gap.", "check_against_measurements": {"summary": "Barriers for holes were compared with 18 photoemission values from three groups, mostly of simple oxides on GaN. A change of insulator within one group's values was 0.63 eV off, against 1.03 eV for predicting no change, but among the metal oxides alone it was hardly better than predicting no change. Barriers for electrons failed the same check (1.6 eV off, no better than no change), and oxynitrides, the interface's own dipole and the other properties are unchecked.", "properties": {"barrier for holes": {"bar": "missed, with an error in a change of 0.63 eV, where 0.5 was allowed and predicting no change gives 1.03", "least_change_taken_as_resolved": "0.65 eV"}}, "failed": {"barrier for electrons": "an error in a change of 1.63 eV, against a bar of 0.50 and 1.60 for predicting no change"}}, "known_limit": "Against 12 measured cases on GaN and SiC, ten of this method's conduction edges were within about 0.8 eV, as often high as low. MgO's was about 3 eV too low, and that of an oxide of Al and Ti 1.5 eV too high. So a change in the barrier for electrons between insulators was no better than predicting none.", "caveats": ["By our own rule, a cell is partly crystallised if its cations' strongest Bragg peak is over half a perfect crystal's. Glassy ones have 0.15 to 0.4 of it, and some lie between.", "The hybrid's gaps of these glasses can miss those of real films by about 2 eV either way. Silica's is 9.9 eV against a measured 8.9 (Afanas'ev and Stesmans, 2000), and MgO's barriers on GaN are 2.3 eV for holes and 0.1 for electrons, against a measured 1.2 and 2.8 (Supardan and colleagues, 2019)."], "quench_ps": 13.8, "partly_crystallised": false, "strongest_bragg_peak_of_the_cations": 0.187, "barriers_ev": {"electrons": 1.425, "holes": 1.652}, "r2scan_gap_at_one_k_point_ev": 2.12, "largest_force_left_ev_angstrom": 0.137, "structure_from_learned_potential": {"lattice_angstrom": [[9.228, 5.328, 0.0], [-9.228, 5.328, 0.0], [0.0, 0.0, 46.022]], "sites_fractional": [["Si", 0.0072, 0.5076, 0.5947], ["Si", 0.1816, 0.8445, 0.5918], ["Si", 0.0071, 0.005, 0.5977], ["Si", 0.1773, 0.3457, 0.5977], ["Si", 0.3393, 0.6702, 0.5914], ["Si", 0.3421, 0.1664, 0.5965], ["Si", 0.5071, 0.5115, 0.5956], ["Si", 0.6692, 0.8441, 0.5965], ["Si", 0.5109, 0.0073, 0.5926], ["Si", 0.6683, 0.3336, 0.5958], ["Si", 0.8458, 0.6766, 0.5973], ["Si", 0.8441, 0.1749, 0.5969], ["C", 0.1734, 0.672, 0.5802], ["C", 0.3443, 0.0071, 0.5793], ["C", 0.1738, 0.1724, 0.5846], ["C", 0.3411, 0.5048, 0.5803], ["C", 0.505, 0.838, 0.5802], ["C", 0.5037, 0.3402, 0.5833], ["C", 0.6772, 0.6774, 0.5838], ["C", 0.8399, 0.0057, 0.5835], ["C", 0.6782, 0.1744, 0.5809], ["C", 0.8359, 0.5044, 0.583], ["C", 0.0081, 0.8408, 0.5817], ["C", 0.0073, 0.3403, 0.5826], ["Si", 0.1676, 0.6671, 0.5397], ["Si", 0.3348, 0.0012, 0.5395], ["Si", 0.1678, 0.1676, 0.5421], ["Si", 0.3343, 0.4997, 0.5401], ["Si", 0.501, 0.834, 0.5398], ["Si", 0.5, 0.3345, 0.5414], ["Si", 0.6692, 0.669, 0.5415], ["Si", 0.8342, 0.0006, 0.5415], ["Si", 0.6695, 0.1685, 0.5405], ["Si", 0.8331, 0.5003, 0.5413], ["Si", 0.0005, 0.8348, 0.5408], ["Si", 0.0007, 0.3342, 0.5413], ["C", 0.1667, 0.5, 0.5272], ["C", 0.3333, 0.8333, 0.5272], ["C", 0.1667, 1.0, 0.5272], ["C", 0.3333, 0.3333, 0.5272], ["C", 0.5, 0.6667, 0.5272], ["C", 0.5, 0.1667, 0.5272], ["C", 0.6667, 0.5, 0.5272], ["C", 0.8333, 0.8333, 0.5272], ["C", 0.6667, 1.0, 0.5272], ["C", 0.8333, 0.3333, 0.5272], ["C", 0.0, 0.6667, 0.5272], ["C", 0.0, 0.1667, 0.5272], ["Si", 0.1667, 0.5, 0.486], ["Si", 0.3333, 0.8333, 0.486], ["Si", 0.1667, 1.0, 0.486], ["Si", 0.3333, 0.3333, 0.486], ["Si", 0.5, 0.6667, 0.486], ["Si", 0.5, 0.1667, 0.486], ["Si", 0.6667, 0.5, 0.486], ["Si", 0.8333, 0.8333, 0.486], ["Si", 0.6667, 1.0, 0.486], ["Si", 0.8333, 0.3333, 0.486], ["Si", 0.0, 0.6667, 0.486], ["Si", 0.0, 0.1667, 0.486], ["C", 0.1667, 0.6667, 0.4723], ["C", 0.3333, 0.0, 0.4723], ["C", 0.1667, 0.1667, 0.4723], ["C", 0.3333, 0.5, 0.4723], ["C", 0.5, 0.8333, 0.4723], ["C", 0.5, 0.3333, 0.4723], ["C", 0.6667, 0.6667, 0.4723], ["C", 0.8333, 0.0, 0.4723], ["C", 0.6667, 0.1667, 0.4723], ["C", 0.8333, 0.5, 0.4723], ["C", 0.0, 0.8333, 0.4723], ["C", 0.0, 0.3333, 0.4723], ["Si", 0.1667, 0.6667, 0.4313], ["Si", 0.3333, 0.0, 0.4313], ["Si", 0.1667, 0.1667, 0.4313], ["Si", 0.3333, 0.5, 0.4313], ["Si", 0.5, 0.8333, 0.4313], ["Si", 0.5, 0.3333, 0.4313], ["Si", 0.6667, 0.6667, 0.4313], ["Si", 0.8333, 0.0, 0.4313], ["Si", 0.6667, 0.1667, 0.4313], ["Si", 0.8333, 0.5, 0.4313], ["Si", 0.0, 0.8333, 0.4313], ["Si", 0.0, 0.3333, 0.4313], ["C", 1.0, 0.5, 0.4178], ["C", 0.1667, 0.8333, 0.4178], ["C", 0.0, 0.0, 0.4178], ["C", 0.1667, 0.3333, 0.4178], ["C", 0.3333, 0.6667, 0.4178], ["C", 0.3333, 0.1667, 0.4178], ["C", 0.5, 0.5, 0.4178], ["C", 0.6667, 0.8333, 0.4178], ["C", 0.5, 1.0, 0.4178], ["C", 0.6667, 0.3333, 0.4178], ["C", 0.8333, 0.6667, 0.4178], ["C", 0.8333, 0.1667, 0.4178], ["Si", 1.0, 0.5, 0.3766], ["Si", 0.1667, 0.8333, 0.3766], ["Si", 0.0, 0.0, 0.3766], ["Si", 0.1667, 0.3333, 0.3766], ["Si", 0.3333, 0.6667, 0.3766], ["Si", 0.3333, 0.1667, 0.3766], ["Si", 0.5, 0.5, 0.3766], ["Si", 0.6667, 0.8333, 0.3766], ["Si", 0.5, 1.0, 0.3766], ["Si", 0.6667, 0.3333, 0.3766], ["Si", 0.8333, 0.6667, 0.3766], ["Si", 0.8333, 0.1667, 0.3766], ["C", 0.1667, 0.6667, 0.3629], ["C", 0.3333, 0.0, 0.3629], ["C", 0.1667, 0.1667, 0.3629], ["C", 0.3333, 0.5, 0.3629], ["C", 0.5, 0.8333, 0.3629], ["C", 0.5, 0.3333, 0.3629], ["C", 0.6667, 0.6667, 0.3629], ["C", 0.8333, 0.0, 0.3629], ["C", 0.6667, 0.1667, 0.3629], ["C", 0.8333, 0.5, 0.3629], ["C", 0.0, 0.8333, 0.3629], ["C", 0.0, 0.3333, 0.3629], ["H", 0.1667, 0.6667, 0.3397], ["H", 0.3333, 0.0, 0.3397], ["H", 0.1667, 0.1667, 0.3397], ["H", 0.3333, 0.5, 0.3397], ["H", 0.5, 0.8333, 0.3397], ["H", 0.5, 0.3333, 0.3397], ["H", 0.6667, 0.6667, 0.3397], ["H", 0.8333, 0.0, 0.3397], ["H", 0.6667, 0.1667, 0.3397], ["H", 0.8333, 0.5, 0.3397], ["H", 0.0, 0.8333, 0.3397], ["H", 0.0, 0.3333, 0.3397], ["Si", 0.9987, 0.511, 0.9999], ["Si", 0.1769, 0.8354, 0.9987], ["Si", 0.0026, 0.9946, 0.9982], ["Si", 0.1478, 0.3306, 0.9963], ["Si", 0.3237, 0.662, 0.9989], ["Si", 0.3288, 0.176, 0.0006], ["Si", 0.4958, 0.4962, 0.0015], ["Si", 0.662, 0.8306, 0.0028], ["Si", 0.4971, 0.0035, 0.0025], ["Si", 0.6604, 0.3268, 0.0017], ["Si", 0.8238, 0.6688, 0.9986], ["Si", 0.8292, 0.1594, 0.0017], ["C", 0.166, 0.6684, 0.0151], ["C", 0.3316, 0.008, 0.0134], ["C", 0.1582, 0.1683, 0.0126], ["C", 0.3245, 0.4943, 0.0115], ["C", 0.493, 0.8319, 0.0135], ["C", 0.4974, 0.3325, 0.0149], ["C", 0.6598, 0.6638, 0.0146], ["C", 0.8348, 0.9954, 0.0142], ["C", 0.6656, 0.1643, 0.0153], ["C", 0.8253, 0.5001, 0.0121], ["C", 0.0007, 0.8286, 0.0119], ["C", 0.9915, 0.3349, 0.0128], ["Si", 0.1666, 0.6671, 0.055], ["Si", 0.3325, 0.0014, 0.0547], ["Si", 0.1646, 0.1674, 0.0541], ["Si", 0.3305, 0.4983, 0.0539], ["Si", 0.498, 0.8326, 0.0548], ["Si", 0.4994, 0.3329, 0.0554], ["Si", 0.6659, 0.666, 0.0552], ["Si", 0.8347, 0.9994, 0.055], ["Si", 0.6668, 0.1663, 0.0557], ["Si", 0.8323, 0.5007, 0.0542], ["Si", 0.0003, 0.8322, 0.0538], ["Si", 0.9993, 0.3339, 0.0543], ["C", 0.1667, 0.5, 0.0683], ["C", 0.3333, 0.8333, 0.0683], ["C", 0.1667, 1.0, 0.0683], ["C", 0.3333, 0.3333, 0.0683], ["C", 0.5, 0.6667, 0.0683], ["C", 0.5, 0.1667, 0.0683], ["C", 0.6667, 0.5, 0.0683], ["C", 0.8333, 0.8333, 0.0683], ["C", 0.6667, 1.0, 0.0683], ["C", 0.8333, 0.3333, 0.0683], ["C", 0.0, 0.6667, 0.0683], ["C", 0.0, 0.1667, 0.0683], ["Si", 0.1667, 0.5, 0.1094], ["Si", 0.3333, 0.8333, 0.1094], ["Si", 0.1667, 1.0, 0.1094], ["Si", 0.3333, 0.3333, 0.1094], ["Si", 0.5, 0.6667, 0.1094], ["Si", 0.5, 0.1667, 0.1094], ["Si", 0.6667, 0.5, 0.1094], ["Si", 0.8333, 0.8333, 0.1094], ["Si", 0.6667, 1.0, 0.1094], ["Si", 0.8333, 0.3333, 0.1094], ["Si", 0.0, 0.6667, 0.1094], ["Si", 0.0, 0.1667, 0.1094], ["C", 0.1667, 0.6667, 0.1231], ["C", 0.3333, 0.0, 0.1231], ["C", 0.1667, 0.1667, 0.1231], ["C", 0.3333, 0.5, 0.1231], ["C", 0.5, 0.8333, 0.1231], ["C", 0.5, 0.3333, 0.1231], ["C", 0.6667, 0.6667, 0.1231], ["C", 0.8333, 0.0, 0.1231], ["C", 0.6667, 0.1667, 0.1231], ["C", 0.8333, 0.5, 0.1231], ["C", 0.0, 0.8333, 0.1231], ["C", 0.0, 0.3333, 0.1231], ["Si", 0.1667, 0.6667, 0.1641], ["Si", 0.3333, 0.0, 0.1641], ["Si", 0.1667, 0.1667, 0.1641], ["Si", 0.3333, 0.5, 0.1641], ["Si", 0.5, 0.8333, 0.1641], ["Si", 0.5, 0.3333, 0.1641], ["Si", 0.6667, 0.6667, 0.1641], ["Si", 0.8333, 0.0, 0.1641], ["Si", 0.6667, 0.1667, 0.1641], ["Si", 0.8333, 0.5, 0.1641], ["Si", 0.0, 0.8333, 0.1641], ["Si", 0.0, 0.3333, 0.1641], ["C", 1.0, 0.5, 0.1777], ["C", 0.1667, 0.8333, 0.1777], ["C", 0.0, 0.0, 0.1777], ["C", 0.1667, 0.3333, 0.1777], ["C", 0.3333, 0.6667, 0.1777], ["C", 0.3333, 0.1667, 0.1777], ["C", 0.5, 0.5, 0.1777], ["C", 0.6667, 0.8333, 0.1777], ["C", 0.5, 1.0, 0.1777], ["C", 0.6667, 0.3333, 0.1777], ["C", 0.8333, 0.6667, 0.1777], ["C", 0.8333, 0.1667, 0.1777], ["Si", 1.0, 0.5, 0.2188], ["Si", 0.1667, 0.8333, 0.2188], ["Si", 0.0, 0.0, 0.2188], ["Si", 0.1667, 0.3333, 0.2188], ["Si", 0.3333, 0.6667, 0.2188], ["Si", 0.3333, 0.1667, 0.2188], ["Si", 0.5, 0.5, 0.2188], ["Si", 0.6667, 0.8333, 0.2188], ["Si", 0.5, 1.0, 0.2188], ["Si", 0.6667, 0.3333, 0.2188], ["Si", 0.8333, 0.6667, 0.2188], ["Si", 0.8333, 0.1667, 0.2188], ["C", 0.1667, 0.6667, 0.2325], ["C", 0.3333, 0.0, 0.2325], ["C", 0.1667, 0.1667, 0.2325], ["C", 0.3333, 0.5, 0.2325], ["C", 0.5, 0.8333, 0.2325], ["C", 0.5, 0.3333, 0.2325], ["C", 0.6667, 0.6667, 0.2325], ["C", 0.8333, 0.0, 0.2325], ["C", 0.6667, 0.1667, 0.2325], ["C", 0.8333, 0.5, 0.2325], ["C", 0.0, 0.8333, 0.2325], ["C", 0.0, 0.3333, 0.2325], ["H", 0.1667, 0.6667, 0.2558], ["H", 0.3333, 0.0, 0.2558], ["H", 0.1667, 0.1667, 0.2558], ["H", 0.3333, 0.5, 0.2558], ["H", 0.5, 0.8333, 0.2558], ["H", 0.5, 0.3333, 0.2558], ["H", 0.6667, 0.6667, 0.2558], ["H", 0.8333, 0.0, 0.2558], ["H", 0.6667, 0.1667, 0.2558], ["H", 0.8333, 0.5, 0.2558], ["H", 0.0, 0.8333, 0.2558], ["H", 0.0, 0.3333, 0.2558], ["B", 0.9175, 0.4771, 0.9409], ["B", 0.1575, 0.5878, 0.9004], ["O", 0.6145, 0.4056, 0.7001], ["N", 0.86, 0.9678, 0.7883], ["N", 0.796, 0.6918, 0.9618], ["N", 0.089, 0.9509, 0.7825], ["O", 0.4835, 0.0373, 0.8108], ["B", 0.1748, 0.6741, 0.9528], ["B", 0.4697, 0.0101, 0.6873], ["N", 0.1183, 0.931, 0.7269], ["B", 0.1666, 0.0204, 0.8087], ["B", 0.0402, 0.9318, 0.9324], ["N", 0.2076, 0.5746, 0.671], ["O", 0.3821, 0.9445, 0.9182], ["B", 0.8892, 0.2106, 0.6642], ["O", 0.7325, 0.0193, 0.845], ["B", 0.7205, 0.7627, 0.9487], ["B", 0.2207, 0.9642, 0.7025], ["N", 0.615, 0.9447, 0.9167], ["O", 0.8715, 0.9559, 0.7243], ["N", 0.9946, 0.0046, 0.6363], ["N", 0.0298, 0.5583, 0.6306], ["B", 0.1687, 0.7882, 0.8618], ["N", 0.2181, 0.331, 0.8222], ["B", 0.023, 0.329, 0.7071], ["N", 0.6203, 0.4558, 0.7583], ["B", 0.4006, 0.9617, 0.7395], ["B", 0.9049, 0.0997, 0.7955], ["N", 0.7317, 0.6331, 0.8653], ["B", 0.4813, 0.4435, 0.7614], ["N", 0.1848, 0.3476, 0.7682], ["O", 0.2803, 0.8952, 0.8471], ["N", 0.4074, 0.473, 0.7386], ["B", 0.9016, 0.4476, 0.7586], ["B", 0.1852, 0.3936, 0.9315], ["N", 0.8608, 0.1593, 0.6341], ["B", 0.9109, 0.7081, 0.665], ["N", 0.3605, 0.1259, 0.6321], ["O", 0.1662, 0.6737, 0.9219], ["O", 0.3121, 0.1029, 0.8072], ["O", 0.8926, 0.7756, 0.8102], ["B", 0.9375, 0.8951, 0.7918], ["O", 0.0121, 0.4221, 0.7624], ["N", 0.6129, 0.8327, 0.6348], ["O", 0.844, 0.538, 0.9282], ["B", 0.3673, 0.3912, 0.8989], ["B", 0.0495, 0.3358, 0.7766], ["O", 0.4117, 0.6274, 0.7], ["B", 0.7078, 0.4805, 0.7838], ["O", 0.1634, 0.0516, 0.9201], ["N", 0.3616, 0.6513, 0.8335], ["N", 0.707, 0.7679, 0.9169], ["B", 0.6613, 0.8719, 0.848], ["N", 0.0446, 0.999, 0.9613], ["N", 0.1735, 0.4289, 0.716], ["B", 0.5177, 0.4583, 0.8133], ["B", 0.8563, 0.4315, 0.813], ["N", 0.793, 0.2242, 0.88], ["N", 0.317, 0.3864, 0.9274], ["O", 0.6351, 0.2959, 0.6306], ["B", 0.8989, 0.3223, 0.8591], ["B", 0.1847, 0.1023, 0.9488], ["N", 0.6329, 0.7578, 0.8259], ["N", 0.2694, 0.3607, 0.875], ["N", 0.6625, 0.8355, 0.9657], ["B", 0.9361, 0.2666, 0.9497], ["N", 0.5396, 0.0164, 0.8723], ["N", 0.5297, 0.0231, 0.6295], ["N", 0.2294, 0.8364, 0.9628], ["N", 0.962, 0.6183, 0.6822], ["B", 0.0275, 0.9131, 0.8556], ["Si", 0.9362, 0.8529, 0.7154], ["O", 0.6414, 0.2977, 0.9661], ["B", 0.5747, 0.2841, 0.6873], ["N", 0.4523, 0.1955, 0.8574], ["O", 0.5182, 0.5633, 0.6311], ["B", 0.4876, 0.6469, 0.8324], ["B", 0.1391, 0.3677, 0.879], ["B", 0.5852, 0.5207, 0.8681], ["N", 0.3192, 0.2086, 0.9628], ["B", 0.9234, 0.6018, 0.7119], ["N", 0.8964, 0.6898, 0.6341], ["Si", 0.0286, 0.5128, 0.6659], ["N", 0.5155, 0.4171, 0.8917], ["N", 0.1881, 0.3863, 0.6332], ["B", 0.3166, 0.3836, 0.8461], ["Si", 0.4406, 0.04, 0.8463], ["O", 0.1001, 0.0148, 0.835], ["N", 0.8864, 0.3396, 0.93], ["N", 0.5143, 0.0206, 0.9638], ["O", 0.6078, 0.8058, 0.8742], ["B", 0.2406, 0.5208, 0.6441], ["O", 0.5202, 0.9248, 0.6762], ["B", 0.5588, 0.8418, 0.7406], ["B", 0.0713, 0.2952, 0.8278], ["N", 0.9713, 0.2456, 0.802], ["N", 0.4198, 0.4035, 0.7897], ["Si", 0.8306, 0.7672, 0.8924], ["B", 0.5281, 0.0174, 0.9052], ["N", 0.177, 0.8445, 0.6299], ["N", 0.1826, 0.9878, 0.6729], ["Si", 0.7194, 0.498, 0.7284], ["B", 0.4735, 0.6106, 0.724], ["Si", 0.6622, 0.9841, 0.9515], ["B", 0.0413, 0.7023, 0.6329], ["O", 0.9513, 0.2036, 0.7233], ["B", 0.8731, 0.6707, 0.9382], ["N", 0.83, 0.4582, 0.7846], ["B", 0.8979, 0.075, 0.7081], ["O", 0.046, 0.7967, 0.8633], ["N", 0.529, 0.1577, 0.6748], ["O", 0.3582, 0.6587, 0.629], ["N", 0.8631, 0.4657, 0.7296], ["N", 0.1763, 0.658, 0.8706], ["N", 0.9187, 0.8331, 0.6788], ["N", 0.0358, 0.323, 0.8558], ["N", 0.8196, 0.1367, 0.9639], ["O", 0.2923, 0.646, 0.9639], ["N", 0.3577, 0.9698, 0.7094], ["N", 0.846, 0.6741, 0.7247], ["B", 0.7648, 0.2538, 0.9092], ["B", 0.3637, 0.9283, 0.9472], ["B", 0.2633, 0.5427, 0.6957], ["B", 0.559, 0.9315, 0.6466], ["N", 0.618, 0.1737, 0.9197], ["N", 0.9578, 0.7924, 0.9189], ["B", 0.2708, 0.356, 0.793], ["B", 0.2474, 0.9881, 0.6442], ["N", 0.5126, 0.9294, 0.7445], ["B", 0.6368, 0.8397, 0.9033], ["N", 0.0212, 0.5586, 0.9641], ["B", 0.2495, 0.4102, 0.7405], ["B", 0.3841, 0.3563, 0.9522], ["B", 0.9054, 0.0601, 0.6474], ["B", 0.5041, 0.6829, 0.6345], ["B", 0.2713, 0.6522, 0.8516], ["O", 0.914, 0.9102, 0.8705], ["Si", 0.7453, 0.684, 0.8282], ["B", 0.0371, 0.9498, 0.6624], ["N", 0.3256, 0.99, 0.763], ["O", 0.5872, 0.7351, 0.7369], ["N", 0.6672, 0.5197, 0.8102], ["B", 0.5164, 0.1544, 0.6401], ["N", 0.0932, 0.3276, 0.9573], ["N", 0.4747, 0.4922, 0.8415], ["N", 0.1425, 0.4464, 0.9049], ["B", 0.4902, 0.291, 0.877], ["B", 0.1746, 0.9577, 0.757], ["N", 0.951, 0.3426, 0.6806], ["B", 0.3825, 0.0416, 0.7925], ["O", 0.4916, 0.4742, 0.9659], ["B", 0.6904, 0.0887, 0.8659], ["B", 0.5919, 0.1766, 0.9498], ["N", 0.8669, 0.4013, 0.8391], ["N", 0.8803, 0.0814, 0.6777]]}, "structure_after_r2scan": {"lattice_angstrom": [[9.228, 5.328, 0.0], [-9.228, 5.328, 0.0], [0.0, 0.0, 46.022]], "sites_fractional": [["Si", 0.0058, 0.5021, 0.5948], ["Si", 0.1798, 0.8401, 0.5918], ["Si", 0.0051, 0.9998, 0.5976], ["Si", 0.176, 0.3409, 0.5977], ["Si", 0.3376, 0.6656, 0.5919], ["Si", 0.34, 0.1616, 0.5968], ["Si", 0.506, 0.5065, 0.5956], ["Si", 0.6673, 0.8391, 0.5965], ["Si", 0.5092, 0.0029, 0.5928], ["Si", 0.6663, 0.3284, 0.5962], ["Si", 0.8443, 0.6715, 0.5974], ["Si", 0.8426, 0.1698, 0.597], ["C", 0.172, 0.6677, 0.5803], ["C", 0.3428, 0.0033, 0.5793], ["C", 0.1722, 0.168, 0.5846], ["C", 0.3402, 0.5013, 0.5803], ["C", 0.5031, 0.8337, 0.5803], ["C", 0.5024, 0.3359, 0.5835], ["C", 0.6761, 0.6732, 0.5837], ["C", 0.8379, 0.001, 0.5832], ["C", 0.6766, 0.1703, 0.581], ["C", 0.8343, 0.4994, 0.5831], ["C", 0.0066, 0.8363, 0.5815], ["C", 0.0059, 0.3357, 0.5826], ["Si", 0.1677, 0.6665, 0.5398], ["Si", 0.3345, 0.0005, 0.5396], ["Si", 0.1677, 0.1669, 0.5421], ["Si", 0.3342, 0.4993, 0.5402], ["Si", 0.5005, 0.8335, 0.5399], ["Si", 0.4996, 0.3338, 0.5414], ["Si", 0.6692, 0.6684, 0.5415], ["Si", 0.8338, 0.9998, 0.5415], ["Si", 0.6694, 0.168, 0.5406], ["Si", 0.8326, 0.4992, 0.5414], ["Si", 0.0002, 0.8342, 0.5408], ["Si", 0.0004, 0.3335, 0.5413], ["C", 0.1667, 0.5, 0.5272], ["C", 0.3333, 0.8333, 0.5272], ["C", 0.1667, 1.0, 0.5272], ["C", 0.3333, 0.3333, 0.5272], ["C", 0.5, 0.6667, 0.5272], ["C", 0.5, 0.1667, 0.5272], ["C", 0.6667, 0.5, 0.5272], ["C", 0.8333, 0.8333, 0.5272], ["C", 0.6667, 1.0, 0.5272], ["C", 0.8333, 0.3333, 0.5272], ["C", 0.0, 0.6667, 0.5272], ["C", 0.0, 0.1667, 0.5272], ["Si", 0.1667, 0.5, 0.486], ["Si", 0.3333, 0.8333, 0.486], ["Si", 0.1667, 1.0, 0.486], ["Si", 0.3333, 0.3333, 0.486], ["Si", 0.5, 0.6667, 0.486], ["Si", 0.5, 0.1667, 0.486], ["Si", 0.6667, 0.5, 0.486], ["Si", 0.8333, 0.8333, 0.486], ["Si", 0.6667, 1.0, 0.486], ["Si", 0.8333, 0.3333, 0.486], ["Si", 0.0, 0.6667, 0.486], ["Si", 0.0, 0.1667, 0.486], ["C", 0.1667, 0.6667, 0.4723], ["C", 0.3333, 0.0, 0.4723], ["C", 0.1667, 0.1667, 0.4723], ["C", 0.3333, 0.5, 0.4723], ["C", 0.5, 0.8333, 0.4723], ["C", 0.5, 0.3333, 0.4723], ["C", 0.6667, 0.6667, 0.4723], ["C", 0.8333, 0.0, 0.4723], ["C", 0.6667, 0.1667, 0.4723], ["C", 0.8333, 0.5, 0.4723], ["C", 0.0, 0.8333, 0.4723], ["C", 0.0, 0.3333, 0.4723], ["Si", 0.1667, 0.6667, 0.4313], ["Si", 0.3333, 0.0, 0.4313], ["Si", 0.1667, 0.1667, 0.4313], ["Si", 0.3333, 0.5, 0.4313], ["Si", 0.5, 0.8333, 0.4313], ["Si", 0.5, 0.3333, 0.4313], ["Si", 0.6667, 0.6667, 0.4313], ["Si", 0.8333, 0.0, 0.4313], ["Si", 0.6667, 0.1667, 0.4313], ["Si", 0.8333, 0.5, 0.4313], ["Si", 0.0, 0.8333, 0.4313], ["Si", 0.0, 0.3333, 0.4313], ["C", 1.0, 0.5, 0.4178], ["C", 0.1667, 0.8333, 0.4178], ["C", 0.0, 0.0, 0.4178], ["C", 0.1667, 0.3333, 0.4178], ["C", 0.3333, 0.6667, 0.4178], ["C", 0.3333, 0.1667, 0.4178], ["C", 0.5, 0.5, 0.4178], ["C", 0.6667, 0.8333, 0.4178], ["C", 0.5, 1.0, 0.4178], ["C", 0.6667, 0.3333, 0.4178], ["C", 0.8333, 0.6667, 0.4178], ["C", 0.8333, 0.1667, 0.4178], ["Si", 1.0, 0.5, 0.3766], ["Si", 0.1667, 0.8333, 0.3766], ["Si", 0.0, 0.0, 0.3766], ["Si", 0.1667, 0.3333, 0.3766], ["Si", 0.3333, 0.6667, 0.3766], ["Si", 0.3333, 0.1667, 0.3766], ["Si", 0.5, 0.5, 0.3766], ["Si", 0.6667, 0.8333, 0.3766], ["Si", 0.5, 1.0, 0.3766], ["Si", 0.6667, 0.3333, 0.3766], ["Si", 0.8333, 0.6667, 0.3766], ["Si", 0.8333, 0.1667, 0.3766], ["C", 0.1667, 0.6667, 0.3629], ["C", 0.3333, 0.0, 0.3629], ["C", 0.1667, 0.1667, 0.3629], ["C", 0.3333, 0.5, 0.3629], ["C", 0.5, 0.8333, 0.3629], ["C", 0.5, 0.3333, 0.3629], ["C", 0.6667, 0.6667, 0.3629], ["C", 0.8333, 0.0, 0.3629], ["C", 0.6667, 0.1667, 0.3629], ["C", 0.8333, 0.5, 0.3629], ["C", 0.0, 0.8333, 0.3629], ["C", 0.0, 0.3333, 0.3629], ["H", 0.1667, 0.6667, 0.3397], ["H", 0.3333, 0.0, 0.3397], ["H", 0.1667, 0.1667, 0.3397], ["H", 0.3333, 0.5, 0.3397], ["H", 0.5, 0.8333, 0.3397], ["H", 0.5, 0.3333, 0.3397], ["H", 0.6667, 0.6667, 0.3397], ["H", 0.8333, 0.0, 0.3397], ["H", 0.6667, 0.1667, 0.3397], ["H", 0.8333, 0.5, 0.3397], ["H", 0.0, 0.8333, 0.3397], ["H", 0.0, 0.3333, 0.3397], ["Si", 0.9964, 0.5085, 0.9996], ["Si", 0.1746, 0.8328, 0.9987], ["Si", 0.0011, 0.9924, 0.9984], ["Si", 0.1467, 0.3284, 0.9963], ["Si", 0.3219, 0.6596, 0.999], ["Si", 0.3272, 0.1732, 0.0005], ["Si", 0.4947, 0.4946, 0.0013], ["Si", 0.6605, 0.8287, 0.0028], ["Si", 0.4954, 0.001, 0.0024], ["Si", 0.6584, 0.3248, 0.0014], ["Si", 0.8226, 0.6669, 0.9988], ["Si", 0.8276, 0.1571, 0.0014], ["C", 0.164, 0.6658, 0.0151], ["C", 0.3303, 0.0057, 0.0134], ["C", 0.1572, 0.1663, 0.0128], ["C", 0.324, 0.4929, 0.0116], ["C", 0.4915, 0.8299, 0.0135], ["C", 0.4961, 0.3307, 0.0148], ["C", 0.6584, 0.6622, 0.0147], ["C", 0.8332, 0.9939, 0.0143], ["C", 0.6643, 0.1625, 0.0152], ["C", 0.8236, 0.4978, 0.0122], ["C", 0.9991, 0.8268, 0.0122], ["C", 0.9903, 0.3331, 0.0128], ["Si", 0.1661, 0.6666, 0.055], ["Si", 0.3323, 0.0011, 0.0547], ["Si", 0.1644, 0.167, 0.0541], ["Si", 0.3304, 0.4979, 0.0538], ["Si", 0.4977, 0.8322, 0.0547], ["Si", 0.4992, 0.3326, 0.0552], ["Si", 0.6655, 0.6656, 0.0552], ["Si", 0.8345, 0.9992, 0.0549], ["Si", 0.6666, 0.1661, 0.0555], ["Si", 0.8318, 0.5, 0.0541], ["Si", 0.0001, 0.8318, 0.0538], ["Si", 0.9989, 0.3335, 0.0542], ["C", 0.1667, 0.5, 0.0683], ["C", 0.3333, 0.8333, 0.0683], ["C", 0.1667, 1.0, 0.0683], ["C", 0.3333, 0.3333, 0.0683], ["C", 0.5, 0.6667, 0.0683], ["C", 0.5, 0.1667, 0.0683], ["C", 0.6667, 0.5, 0.0683], ["C", 0.8333, 0.8333, 0.0683], ["C", 0.6667, 1.0, 0.0683], ["C", 0.8333, 0.3333, 0.0683], ["C", 0.0, 0.6667, 0.0683], ["C", 0.0, 0.1667, 0.0683], ["Si", 0.1667, 0.5, 0.1094], ["Si", 0.3333, 0.8333, 0.1094], ["Si", 0.1667, 1.0, 0.1094], ["Si", 0.3333, 0.3333, 0.1094], ["Si", 0.5, 0.6667, 0.1094], ["Si", 0.5, 0.1667, 0.1094], ["Si", 0.6667, 0.5, 0.1094], ["Si", 0.8333, 0.8333, 0.1094], ["Si", 0.6667, 1.0, 0.1094], ["Si", 0.8333, 0.3333, 0.1094], ["Si", 0.0, 0.6667, 0.1094], ["Si", 0.0, 0.1667, 0.1094], ["C", 0.1667, 0.6667, 0.1231], ["C", 0.3333, 0.0, 0.1231], ["C", 0.1667, 0.1667, 0.1231], ["C", 0.3333, 0.5, 0.1231], ["C", 0.5, 0.8333, 0.1231], ["C", 0.5, 0.3333, 0.1231], ["C", 0.6667, 0.6667, 0.1231], ["C", 0.8333, 0.0, 0.1231], ["C", 0.6667, 0.1667, 0.1231], ["C", 0.8333, 0.5, 0.1231], ["C", 0.0, 0.8333, 0.1231], ["C", 0.0, 0.3333, 0.1231], ["Si", 0.1667, 0.6667, 0.1641], ["Si", 0.3333, 0.0, 0.1641], ["Si", 0.1667, 0.1667, 0.1641], ["Si", 0.3333, 0.5, 0.1641], ["Si", 0.5, 0.8333, 0.1641], ["Si", 0.5, 0.3333, 0.1641], ["Si", 0.6667, 0.6667, 0.1641], ["Si", 0.8333, 0.0, 0.1641], ["Si", 0.6667, 0.1667, 0.1641], ["Si", 0.8333, 0.5, 0.1641], ["Si", 0.0, 0.8333, 0.1641], ["Si", 0.0, 0.3333, 0.1641], ["C", 1.0, 0.5, 0.1777], ["C", 0.1667, 0.8333, 0.1777], ["C", 0.0, 0.0, 0.1777], ["C", 0.1667, 0.3333, 0.1777], ["C", 0.3333, 0.6667, 0.1777], ["C", 0.3333, 0.1667, 0.1777], ["C", 0.5, 0.5, 0.1777], ["C", 0.6667, 0.8333, 0.1777], ["C", 0.5, 1.0, 0.1777], ["C", 0.6667, 0.3333, 0.1777], ["C", 0.8333, 0.6667, 0.1777], ["C", 0.8333, 0.1667, 0.1777], ["Si", 1.0, 0.5, 0.2188], ["Si", 0.1667, 0.8333, 0.2188], ["Si", 0.0, 0.0, 0.2188], ["Si", 0.1667, 0.3333, 0.2188], ["Si", 0.3333, 0.6667, 0.2188], ["Si", 0.3333, 0.1667, 0.2188], ["Si", 0.5, 0.5, 0.2188], ["Si", 0.6667, 0.8333, 0.2188], ["Si", 0.5, 1.0, 0.2188], ["Si", 0.6667, 0.3333, 0.2188], ["Si", 0.8333, 0.6667, 0.2188], ["Si", 0.8333, 0.1667, 0.2188], ["C", 0.1667, 0.6667, 0.2325], ["C", 0.3333, 0.0, 0.2325], ["C", 0.1667, 0.1667, 0.2325], ["C", 0.3333, 0.5, 0.2325], ["C", 0.5, 0.8333, 0.2325], ["C", 0.5, 0.3333, 0.2325], ["C", 0.6667, 0.6667, 0.2325], ["C", 0.8333, 0.0, 0.2325], ["C", 0.6667, 0.1667, 0.2325], ["C", 0.8333, 0.5, 0.2325], ["C", 0.0, 0.8333, 0.2325], ["C", 0.0, 0.3333, 0.2325], ["H", 0.1667, 0.6667, 0.2558], ["H", 0.3333, 0.0, 0.2558], ["H", 0.1667, 0.1667, 0.2558], ["H", 0.3333, 0.5, 0.2558], ["H", 0.5, 0.8333, 0.2558], ["H", 0.5, 0.3333, 0.2558], ["H", 0.6667, 0.6667, 0.2558], ["H", 0.8333, 0.0, 0.2558], ["H", 0.6667, 0.1667, 0.2558], ["H", 0.8333, 0.5, 0.2558], ["H", 0.0, 0.8333, 0.2558], ["H", 0.0, 0.3333, 0.2558], ["B", 0.9137, 0.4744, 0.9401], ["B", 0.1523, 0.5791, 0.9005], ["O", 0.6011, 0.389, 0.7013], ["N", 0.8484, 0.9486, 0.7881], ["N", 0.7959, 0.6901, 0.9621], ["N", 0.078, 0.9309, 0.7823], ["O", 0.475, 0.0245, 0.8106], ["B", 0.1718, 0.6694, 0.9526], ["B", 0.4628, 0.9957, 0.6875], ["N", 0.1086, 0.9131, 0.7267], ["B", 0.1563, 0.0032, 0.8082], ["B", 0.0366, 0.9309, 0.9324], ["N", 0.204, 0.5609, 0.6718], ["O", 0.3773, 0.9403, 0.9181], ["B", 0.885, 0.1976, 0.6645], ["O", 0.7261, 0.0049, 0.8457], ["B", 0.7182, 0.7589, 0.9488], ["B", 0.2121, 0.9497, 0.7022], ["N", 0.6084, 0.9367, 0.9166], ["O", 0.859, 0.9359, 0.7237], ["N", 0.9878, 0.9912, 0.6361], ["N", 0.0316, 0.5503, 0.631], ["B", 0.1632, 0.7773, 0.862], ["N", 0.2094, 0.3109, 0.8229], ["B", 0.0175, 0.3131, 0.7075], ["N", 0.6118, 0.4396, 0.7595], ["B", 0.393, 0.9476, 0.7393], ["B", 0.8929, 0.0792, 0.7963], ["N", 0.7239, 0.6181, 0.8662], ["B", 0.4727, 0.4268, 0.7627], ["N", 0.1754, 0.3263, 0.7688], ["O", 0.2738, 0.8846, 0.8471], ["N", 0.3989, 0.4557, 0.7398], ["B", 0.89, 0.425, 0.7588], ["B", 0.1813, 0.389, 0.9315], ["N", 0.858, 0.1494, 0.6341], ["B", 0.9037, 0.6916, 0.6651], ["N", 0.357, 0.1189, 0.6325], ["O", 0.1648, 0.668, 0.9217], ["O", 0.3016, 0.0871, 0.8065], ["O", 0.883, 0.7601, 0.811], ["B", 0.9272, 0.8771, 0.7918], ["O", 0.9993, 0.397, 0.7624], ["N", 0.61, 0.8259, 0.6346], ["O", 0.8413, 0.5367, 0.9276], ["B", 0.3604, 0.3792, 0.8994], ["B", 0.0392, 0.3126, 0.7768], ["O", 0.4049, 0.6173, 0.7025], ["B", 0.7004, 0.4644, 0.7849], ["O", 0.1579, 0.0526, 0.9199], ["N", 0.3488, 0.6278, 0.8331], ["N", 0.703, 0.7625, 0.917], ["B", 0.6504, 0.8566, 0.8485], ["N", 0.0439, 0.9978, 0.9615], ["N", 0.1669, 0.4139, 0.7167], ["B", 0.5099, 0.4409, 0.8143], ["B", 0.8541, 0.419, 0.8134], ["N", 0.7881, 0.2147, 0.8799], ["N", 0.3136, 0.3824, 0.9277], ["O", 0.6318, 0.2891, 0.631], ["B", 0.8963, 0.313, 0.8595], ["B", 0.1824, 0.1018, 0.9487], ["N", 0.6222, 0.7413, 0.8267], ["N", 0.2623, 0.3457, 0.8756], ["N", 0.6597, 0.8319, 0.9657], ["B", 0.9318, 0.2637, 0.9495], ["N", 0.5346, 0.0088, 0.8721], ["N", 0.5269, 0.0166, 0.6297], ["N", 0.2273, 0.8326, 0.9629], ["N", 0.9535, 0.6003, 0.6822], ["B", 0.019, 0.899, 0.8553], ["Si", 0.9274, 0.8351, 0.7153], ["O", 0.6375, 0.2933, 0.966], ["B", 0.5624, 0.2687, 0.6881], ["N", 0.4411, 0.1851, 0.8566], ["O", 0.518, 0.5564, 0.6311], ["B", 0.4778, 0.6278, 0.8331], ["B", 0.1348, 0.357, 0.8793], ["B", 0.5775, 0.5056, 0.869], ["N", 0.3177, 0.2061, 0.9626], ["B", 0.9117, 0.5808, 0.7118], ["N", 0.8969, 0.6805, 0.6339], ["Si", 0.0245, 0.4987, 0.6661], ["N", 0.5079, 0.4009, 0.8925], ["N", 0.1863, 0.3778, 0.6333], ["B", 0.3092, 0.3662, 0.8468], ["Si", 0.4333, 0.0293, 0.8463], ["O", 0.0905, 0.9993, 0.8345], ["N", 0.8815, 0.336, 0.9296], ["N", 0.5114, 0.0168, 0.9636], ["O", 0.5942, 0.7907, 0.8747], ["B", 0.2392, 0.5117, 0.6446], ["O", 0.5134, 0.9114, 0.6759], ["B", 0.5521, 0.8312, 0.7425], ["B", 0.0633, 0.276, 0.8285], ["N", 0.9623, 0.2256, 0.8028], ["N", 0.4115, 0.3863, 0.7907], ["Si", 0.8244, 0.7566, 0.8927], ["B", 0.5234, 0.0115, 0.9052], ["N", 0.1749, 0.8378, 0.6298], ["N", 0.1753, 0.9764, 0.6728], ["Si", 0.7095, 0.481, 0.7295], ["B", 0.463, 0.5961, 0.7267], ["Si", 0.6592, 0.98, 0.9512], ["B", 0.0427, 0.6941, 0.6331], ["O", 0.9459, 0.1856, 0.7232], ["B", 0.8726, 0.6689, 0.9385], ["N", 0.821, 0.4397, 0.7849], ["B", 0.8902, 0.0575, 0.7079], ["O", 0.0397, 0.785, 0.8634], ["N", 0.5225, 0.1443, 0.6753], ["O", 0.357, 0.6507, 0.6295], ["N", 0.8512, 0.4451, 0.7299], ["N", 0.1714, 0.6479, 0.8707], ["N", 0.9137, 0.8171, 0.6785], ["N", 0.0306, 0.3097, 0.8562], ["N", 0.8164, 0.133, 0.9636], ["O", 0.2877, 0.6401, 0.964], ["N", 0.3489, 0.9548, 0.7092], ["N", 0.8369, 0.6562, 0.7246], ["B", 0.7599, 0.2483, 0.909], ["B", 0.3599, 0.9243, 0.947], ["B", 0.2577, 0.5297, 0.697], ["B", 0.5544, 0.9226, 0.6465], ["N", 0.6134, 0.1683, 0.9194], ["N", 0.9548, 0.7907, 0.9193], ["B", 0.2614, 0.3355, 0.7938], ["B", 0.2433, 0.9806, 0.6445], ["N", 0.5122, 0.9251, 0.744], ["B", 0.6287, 0.8301, 0.9035], ["N", 0.0168, 0.5558, 0.9637], ["B", 0.2409, 0.392, 0.7413], ["B", 0.3831, 0.3541, 0.9522], ["B", 0.8996, 0.0472, 0.6472], ["B", 0.5037, 0.6757, 0.6349], ["B", 0.262, 0.635, 0.8514], ["O", 0.9047, 0.8964, 0.8699], ["Si", 0.7361, 0.6687, 0.8292], ["B", 0.0288, 0.9352, 0.6619], ["N", 0.3155, 0.9715, 0.7629], ["O", 0.5717, 0.7176, 0.7412], ["N", 0.6596, 0.5042, 0.8111], ["B", 0.5126, 0.1465, 0.6405], ["N", 0.0889, 0.3242, 0.9572], ["N", 0.4672, 0.4769, 0.8424], ["N", 0.138, 0.4382, 0.9047], ["B", 0.4824, 0.2757, 0.8775], ["B", 0.1641, 0.9394, 0.7568], ["N", 0.9469, 0.3282, 0.681], ["B", 0.3727, 0.0255, 0.7922], ["O", 0.4908, 0.4728, 0.9658], ["B", 0.6854, 0.0779, 0.866], ["B", 0.5894, 0.1721, 0.9496], ["N", 0.8694, 0.3975, 0.8398], ["N", 0.8743, 0.0665, 0.6774]]}, "definitions": "The barrier for holes is the channel's valence edge less the insulator's, and that for electrons is the insulator's conduction edge less the channel's. By our own rule, the glass's valence edge passes over one filled level for every 20 anions, which in oxides usually puts it 0.2 to 0.7 eV under the highest, and with nitrogen can put it further. Its conduction edge passes over up to as many empty levels that are spread over fewer than ten atoms.", "run_times": ["r²SCAN and HSE06 on the channel's crystal (8 atoms): 8 s on 16 vCPUs (Intel Xeon).", "melt, quench and vibrations of the glass with PET-MAD, 6 runs (146 atoms): 2,178 to 2,902 s each on 4 vCPUs (AMD EPYC).", "r²SCAN relaxation of the glass in the DFT code, 5 runs (146 atoms): 243 to 672 s each on 16 vCPUs (Intel Xeon).", "levels of the glass in the DFT code, once with HSE06 and twice with dielectric-dependent PBE0, 5 runs (146 atoms): 299 to 509 s each on 16 vCPUs (Intel Xeon).", "r²SCAN relaxation of the glass in the DFT code, with no result: 959 s on 16 vCPUs (Intel Xeon).", "melt and quench of the insulator on the channel with PET-MAD, 10 runs (323 atoms): 762 to 2,171 s each on 16 vCPUs (AMD EPYC, Intel Xeon).", "r²SCAN relaxation of the stack in the DFT code, 10 runs (419 atoms): 166 to 948 s each on 16 vCPUs (Intel Xeon)."]}